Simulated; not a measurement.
{"formula": "SiP2O7", "space_group": "P6_3/m", "property": "refractive index and optical absorption", "method": {"name": "r²SCAN by independent particles, moved to HSE06's gap, without excitons, local fields, phonons or spin–orbit coupling", "program": "dft", "known_error": "In our tests on 54 crystals with direct gaps over 1.2 eV, it missed the refractive index measured below the gap by 3% on average, while Abbe numbers were about a quarter too high, and absorption near the edge was often only half the measured."}, "notes": ["The onsets share the error of HSE06's gap. In our tests on 19 crystals other than halides to which it gave over 6 eV, HSE06 missed the measured gap, mostly an edge of absorption, by 0.65 eV on average, and was usually too narrow.", "The remaining notes are on the crystal's structure and ground state.", "A real form can lie above another if it is made at high pressure or temperature. DFT can also misrank two forms, as r²SCAN puts rutile above anatase, and hcp Co above bcc.", "The gap in r²SCAN is typically 20 to 30% too narrow, by our tests."], "values": {"refractive_index_at_long_wavelengths": 1.57, "electronic_permittivity": 2.47, "refractive_index_at_589_nm": 1.58, "refractive_index_at_589_nm_by_polarisation": {"across c": 1.59, "along c": 1.57}, "birefringence_at_long_wavelengths": 0.017, "birefringence_at_589_nm": 0.017, "abbe_number": 95, "onset_of_direct_absorption_at_1_per_μm_eV": 9.02, "onset_above_band_gap_eV": 0.82, "onset_of_direct_absorption_at_10_per_μm_eV": 10.02, "direct_absorption_at_589_nm_per_μm": 0, "efficiency_of_an_ideal_solar_cell_0.5_μm_thick_by_direct_absorption_percent": 0.0}, "structure": {"cell": {"a": 4.718, "c": 12.032}, "sites": [["Si", "2b", 0, 0, 0], ["P", "4f", "1/3", "2/3", 0.12], ["O", "2c", "1/3", "2/3", 0.25], ["O", "12i", 0.0637, 0.3298, 0.086]], "relaxed_in": "r²SCAN", "starting_structure": "a measured one from the Crystallography Open Database"}, "ground_state": {"method": "r²SCAN", "program": "dft", "energy_above_hull_meV_per_atom": 6, "magnetic_order": "none"}, "notes_on_the_results": {"notes": ["Every transition is moved up by 1.21 eV, which makes the least direct gap 8.19 eV, as in HSE06. That is also its band gap.", "The transition across r²SCAN's least direct gap, at Γ, is forbidden or nearly so: its Kane energy 2|p|²/m is under 0.01 eV. The first transition at that point whose mean Kane energy is 1 eV or more lies 0.56 eV higher.", "Direct absorption that is under 1 per μm, but can still matter in a thick piece, begins at the least direct gap of 8.19 eV.", "Some polarisation reaches 1 per μm at 8.94 eV, and at 9.09 eV all of them do, a spread of 0.14 eV. By axis, it is first reached at 8.94 eV across c and 9.09 eV along c.", "Up to 15 eV, the mean ε₂, smoothed, has a peak of 3.7 at 11.8 eV.", "The remaining notes are on the crystal's structure and ground state.", "The crystal's relaxation began in space group P6_3 with 20 atoms in the primitive cell, and ended within 0.03 Å of the higher symmetry of space group P6_3/m.", "The crystal lies 6 meV per atom above another structure of this formula, a measured one (COD 8103663) in space group P2_1/c."]}, "run_times": {"this_property": ["HSE06 single point with band energies (20 atoms, 32 k-points, bands at 1 k-point): 23 s on 16 vCPUs (AMD EPYC).", "r²SCAN single point with independent-particle optics, 2 runs (20 atoms, 108 k-points): 16 s (1 k-point for the optics, 41 empty bands) and 2.0 min (61 empty bands) on 4 vCPUs (AMD EPYC).", "Together these used 15 vCPU-minutes."]}}